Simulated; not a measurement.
{"formula": "Sn3PSe2", "space_group": "I4/mmm", "property": "relaxed structure and formation energy", "method": {"name": "r²SCAN+rVV10", "program": "dft"}, "notes": ["A learned potential took the relaxation's first steps, and DFT finished it. No distortion of lower symmetry was looked for, except any that an order of spins or orbitals brings, so the crystal may be unstable against one.", "The values with spin–orbit coupling rest on a further run, with no atom moved. All the others leave it out.", "The hull is built from a list of measured and predicted phases of these elements, in the same method. Most of those were relaxed by a learned potential and then loosely by DFT, which in a few left the potential's cell as it was.", "The states at the Fermi level are averaged over about 0.1 eV.", "A label such as Sn1 counts that element's sites, in the structure's order.", "Our list of phases has no other structure of this formula, so none was compared."], "structure": {"cell": {"a": 4.098, "c": 17.762}, "sites": [["Sn", "2a", 0, 0, 0], ["Sn", "4e", 0, 0, 0.3444], ["P", "2b", 0, 0, 0.5], ["Se", "4e", 0, 0, 0.1656]], "relaxed_in": "r²SCAN+rVV10", "before_relaxation": {"source": "a calculated one from the Alexandria database", "space_group": "I4/mmm", "cell": {"a": 4.136, "c": 17.978}, "sites": [["Sn", "2a", 0, 0, 0], ["Sn", "4e", 0, 0, 0.3454], ["P", "2b", 0, 0, 0.5], ["Se", "4e", 0, 0, 0.1666]]}}, "values": {"formation_energy_eV_per_atom": -0.262, "energy_above_hull_meV_per_atom": 79, "cohesive_energy_eV_per_atom": 3.49, "band_gap_eV": 0.0, "states_at_fermi_level_per_eV_per_atom": 0.35, "unenhanced_sommerfeld_coefficient_mJ_per_K2_per_mol_of_atoms": 0.82, "density_g_per_cm3": 6.07, "volume_Å3_per_atom": 24.86, "magnetic_order": "none", "formation_energy_with_spin_orbit_eV_per_atom": -0.253, "band_gap_with_spin_orbit_eV": 0.0, "states_at_fermi_level_with_spin_orbit_per_eV_per_atom": 0.35, "dimensions_of_bonding": 3, "is_polar": false, "nearest_neighbours_Å": {"Sn–P": 2.76, "Sn–Se": 2.9}, "neighbours": {"Sn1": "4 P at 2.90 Å and 2 Se at 2.94 Å [SnP₄Se₂ octahedron]", "Sn2": "1 P at 2.76 Å and 5 Se (4 at 2.90 and 1 at 3.18 Å) [SnPSe₅ octahedron, angles 86 to 94°]", "P": "6 Sn (2 at 2.76 and 4 at 2.90 Å)", "Se": "6 Sn (4 at 2.90, 1 at 2.94 and 1 at 3.18 Å)"}, "lowest_mixture_of_other_formulas": [{"formula": "SnSe", "space_group": "Pnma", "share_of_atoms": 0.667, "formation_energy_eV_per_atom": -0.478, "structure_is_from": "the Materials Project"}, {"formula": "SnP", "space_group": "P-3", "share_of_atoms": 0.333, "formation_energy_eV_per_atom": -0.064, "structure_is_from": "our own calculations"}], "energy_above_that_mixture_meV_per_atom": 79}, "notes_on_the_results": {"notes": ["Through its 4 P and 2 Se, Sn1 shares edges with 12 Sn, and corners with 6 Sn (Sn–P/Se–Sn 180°). Through its 1 P and 5 Se, Sn2 shares edges with 12 Sn, and corners with 6 Sn (Sn–P/Se–Sn 173 to 180°).", "The formation energy is relative to grey Sn, black P (measured enthalpies usually start from red P or else from white P, which lies higher) and trigonal Se.", "No lower state came from starting with parallel or opposed spins."], "on_the_method": {"known_error": "On compounds with a large volume per atom in our tests, it missed measured formation enthalpies by 0.06 eV per atom and volumes by 1.7% on average. Its competing phases and elements may have used any of our builds. Put on one zero, their energies agreed within 0.13 meV per atom in nine of ten, but about one magnetic run in fifty ended in another state."}}, "run_times": {"relaxation_and_ground_state": ["The learned potential PET-MAD, first guess at the structure, which DFT may not use (6 atoms): 11 s on 4 vCPUs (Intel Xeon).", "r²SCAN+rVV10 single point, 7 runs: from 5 s (6 atoms, 243 k-points, light settings) to 18 s (12 atoms, 128 k-points, spin-polarised, light settings) on 4 vCPUs (AMD EPYC), summing to 65 s.", "r²SCAN+rVV10 single point, 2 runs (12 atoms, spin-polarised, light settings): 8 s (128 k-points) and 10 s (144 k-points) on 16 vCPUs (AMD EPYC).", "r²SCAN+rVV10 relaxation (6 atoms, 243 k-points, 7 steps): 17 s on 4 vCPUs (AMD EPYC).", "r²SCAN+rVV10 relaxation (6 atoms, 576 k-points, 6 steps): 8 s on 16 vCPUs (AMD EPYC).", "r²SCAN+rVV10 single point with band energies (6 atoms, 400 k-points, bands at 157 k-points): 7 s on 16 vCPUs (AMD EPYC).", "r²SCAN+rVV10 single point with density of states (6 atoms, 147 k-points, 1,176-point k-mesh for the density of states): 13 s on 4 vCPUs (AMD EPYC).", "r²SCAN+rVV10+SOC single point with density of states (6 atoms, 147 k-points, 1,176-point k-mesh for the density of states): 14 s on 16 vCPUs (AMD EPYC).", "Together these used 20 vCPU-minutes."]}}